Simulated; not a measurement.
{"formula": "RbPr(CO3)2", "space_group": "C2/c", "property": "refractive index and optical absorption", "method": {"name": "r²SCAN by independent particles, moved to HSE06's gap, without excitons, local fields, phonons or spin–orbit coupling", "program": "our DFT code", "known_error": "We have no test with 4f electrons held in the core, and in our tests on 54 other crystals with direct gaps over 1.2 eV, it missed the refractive index measured below the gap by 3% on average."}, "notes": ["Local fields, which are strong in a molecule or a molecular ion, would lower the index most along its bonds, and can halve the birefringence, though they hardly changed a carbonate's. The 4f electrons of Pr are held in the core, so every transition from or to them is missing, and the real crystal can absorb light below these onsets.", "Coordinates of k are in the reciprocal axes of the conventional cell.", "The remaining notes are on the crystal's structure and ground state.", "Pr is calculated as trivalent, with its 4f electrons held in the core, so their moment and levels are left out. Its PAW file is pslibrary's, regenerated with an added f projector that was set by agreement with VASP.", "Pr's filled 4f level can really lie above the anions' bands, and narrow the gap greatly.", "The gap in r²SCAN is usually too narrow, unless a real 4f level lies inside it."], "values": {"refractive_index_at_long_wavelengths": 1.64, "electronic_permittivity": 2.68, "refractive_index_at_589_nm": 1.65, "refractive_index_at_589_nm_by_polarisation": {"at 22° from c": 1.58, "along b": 1.69, "at 43° from a": 1.7}, "birefringence_at_long_wavelengths": 0.114, "birefringence_at_589_nm": 0.119, "abbe_number": 57, "onset_of_direct_absorption_at_1_per_μm_eV": 6.72, "onset_above_band_gap_eV": 0.74, "onset_of_direct_absorption_at_10_per_μm_eV": 7.39, "direct_absorption_at_589_nm_per_μm": 0, "efficiency_of_an_ideal_solar_cell_0.5_μm_thick_by_direct_absorption_percent": 0.0}, "structure": {"cell": {"a": 8.898, "b": 9.816, "c": 7.251, "beta": 111.58}, "sites": [["Rb", "4e", 0, 0.1215, 0.25], ["Pr", "4e", 0, 0.6016, 0.25], ["C", "8f", 0.2305, 0.3815, 0.2595], ["O", "8f", 0.0904, 0.3851, 0.1133], ["O", "8f", 0.174, 0.2183, 0.7198], ["O", "8f", 0.2357, 0.0188, 0.6177]], "relaxed_in": "r²SCAN", "starting_structure": "a calculated one from the Alexandria database"}, "ground_state": {"method": "r²SCAN", "program": "our DFT code", "energy_above_hull_meV_per_atom": 0, "magnetic_order_without_4f_moments": "none"}, "notes_on_the_results": {"notes": ["Every transition is moved up by 1.25 eV, which makes the least direct gap 5.98 eV, as in HSE06. That is also its band gap.", "The transition across r²SCAN's least direct gap, at the zone-boundary point k = (0, 1, 0), is forbidden or nearly so: its Kane energy 2|p|²/m is under 0.01 eV. The first transition at that point whose mean Kane energy is 1 eV or more lies 1.35 eV higher.", "Direct absorption that is under 1 per μm, but can still matter in a thick piece, begins at the least direct gap of 5.98 eV.", "Some polarisation reaches 1 per μm at 6.65 eV, and at 6.89 eV all of them do, a spread of 0.24 eV. The first polarisation lies at 32° from a and the last at 18° from c, 82° apart.", "Up to 13 eV, the mean ε₂, smoothed by 0.1 eV, has peaks of 3.0 at 8.0 eV, 3.6 at 8.8 eV and 1.9 at 11.7 eV.", "The onsets share the error of HSE06's gap. In our tests on crystals other than halides to which it gave 4 to 6 eV, HSE06 missed 14 measured band gaps by 0.4 eV on average, nearly always too narrow, and 28 edges of absorption by as much, either way."]}, "run_times": {"this_property": ["Our DFT code, HSE06 single point with band energies (20 atoms, 18 k-points, bands at 4 k-points): 40 s on 16 vCPUs (Intel Xeon).", "Our DFT code, r²SCAN single point with independent-particle optics (20 atoms, 63 k-points, 137 bands, k·p interpolation between the k-points): 94 s on 4 vCPUs (Intel Xeon).", "Our DFT code, r²SCAN single point with independent-particle optics (20 atoms, 63 k-points, 1 k-point for the optics, 49 empty bands): 34 s on 4 vCPUs (Intel Xeon).", "Together these used 19 vCPU-minutes."]}}